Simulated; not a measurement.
{"formula": "Y2PdGa10", "space_group": "I4/mmm", "property": "relaxed structure and formation energy", "method": {"name": "r²SCAN", "program": "dft", "known_error": "On alloys and other crystals with few anions or none in our tests, it missed measured formation enthalpies by 0.05 eV per atom and volumes by 1.5% on average. Its competing phases and elements may have used any of our builds. Put on one zero, their energies agreed within 0.13 meV per atom in nine of ten, but about one magnetic run in fifty ended in another state."}, "notes": ["A learned potential took the relaxation's first steps, and DFT finished it. No distortion of lower symmetry was looked for, except any that an order of spins or orbitals brings, so the crystal may be unstable against one.", "The hull is built from a list of measured and predicted phases of these elements, in the same method. Most of those were relaxed by a learned potential and then loosely by DFT, which in a few left the potential's cell as it was.", "In our tests the cohesive energies of 22 transition metals missed by 0.4 eV per atom on average, and a compound carries its elements' errors in proportion.", "The states at the Fermi level are averaged over about 0.1 eV.", "A label such as Ga1 counts that element's sites, in the structure's order.", "The formation energy is relative to hcp Y (ferromagnetic in r²SCAN, unlike the real metal; the moments lower that metal by about 40 meV per Y atom), fcc Pd (ferromagnetic in r²SCAN, unlike the real metal; the moments lower that metal by about 10 meV per Pd atom) and α-Ga.", "Our list of phases has no other structure of this formula, so none was compared."], "values": {"formation_energy_eV_per_atom": -0.449, "energy_above_hull_meV_per_atom": 35, "cohesive_energy_eV_per_atom": 3.58, "band_gap_eV": 0.0, "states_at_fermi_level_per_eV_per_atom": 0.22, "unenhanced_sommerfeld_coefficient_mJ_per_K2_per_mol_of_atoms": 0.51, "density_g_per_cm3": 6.68, "volume_Å3_per_atom": 18.78, "magnetic_order": "none", "dimensions_of_bonding": 3, "is_polar": false, "nearest_neighbours_Å": {"Ga–Ga": 2.38, "Pd–Ga": 2.55, "Y–Ga": 3.17}, "neighbours": {"Y": "16 Ga at 3.17 to 3.59 Å", "Pd": "8 Ga at 2.55 Å [cube]", "Ga1": "8 Ga (4 at 2.57 and 4 at 3.06 Å) and 4 Y at 3.59 Å [distorted cuboctahedron]", "Ga2": "5 Ga (1 at 2.38 and 4 at 2.57 Å) and 4 Y at 3.39 Å", "Ga3": "5 Ga (1 at 2.38 and 4 at 2.58 Å) and 4 Y at 3.19 Å", "Ga4": "2 Pd at 2.55 Å, 7 Ga (2 at 2.58, 1 at 2.70 and 4 at 3.06 Å) and 2 Y at 3.17 Å"}, "shortest_distances_of_other_pairs_Å": {"Y–Pd": 3.67}, "lowest_mixture_of_other_formulas": [{"formula": "Y2PdGa12", "space_group": "P4/nbm", "share_of_atoms": 0.692, "formation_energy_eV_per_atom": -0.422, "structure_is_by_analogy": true}, {"formula": "Y4Pd3Ga16", "space_group": "P4/mmm", "share_of_atoms": 0.177, "formation_energy_eV_per_atom": -0.608, "structure_is_from": "Alexandria"}, {"formula": "Y4PdGa12", "space_group": "Im-3m", "share_of_atoms": 0.131, "formation_energy_eV_per_atom": -0.643, "structure_is_from": "the Materials Project"}], "energy_above_that_mixture_meV_per_atom": 35}, "structure": {"cell": {"a": 4.322, "c": 26.14}, "sites": [["Y", "4e", 0, 0, 0.1404], ["Pd", "2a", 0, 0, 0], ["Ga", "4d", 0, 0.5, 0.25], ["Ga", "4e", 0, 0, 0.3034], ["Ga", "4e", 0, 0, 0.3945], ["Ga", "8g", 0, 0.5, 0.0516]], "relaxed_in": "r²SCAN", "before_relaxation": {"source": "a guess, made by putting other elements into another crystal's structure, and relaxing or resizing it with learned potentials", "space_group": "I4/mmm", "cell": {"a": 4.278, "c": 26.658}, "sites": [["Y", "4e", 0, 0, 0.1415], ["Pd", "2a", 0, 0, 0], ["Ga", "4d", 0, 0.5, 0.25], ["Ga", "4e", 0, 0, 0.3042], ["Ga", "4e", 0, 0, 0.3936], ["Ga", "8g", 0, 0.5, 0.0517]]}}, "notes_on_the_results": {"notes": ["The relaxed crystal is itself among the listed phases, one built by analogy with a form of Ce₂PdGa₁₀.", "No lower state came from starting with parallel or opposed spins."]}, "run_times": {"relaxation_and_ground_state": ["The learned potential PET-MAD, first guess at the structure, which DFT may not use (13 atoms): 10 s on 4 vCPUs (AMD EPYC).", "r²SCAN single point, 7 runs (13 atoms): from 11 s (128 k-points, light settings) to 21 s (128 k-points, spin-polarised, light settings) on 4 vCPUs (AMD EPYC), summing to 2.0 min.", "r²SCAN single point, 4 runs (26 atoms, spin-polarised, light settings): from 15 s to 20 s (both of those: 64 k-points) on 16 vCPUs (AMD EPYC), summing to 69 s.", "r²SCAN relaxation (13 atoms, 144 k-points, 5 steps): 10 s on 16 vCPUs (AMD EPYC).", "r²SCAN single point with band energies (13 atoms, 243 k-points, bands at 127 k-points): 14 s on 16 vCPUs (AMD EPYC).", "Together these used 33 vCPU-minutes."]}}